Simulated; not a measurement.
{"series": "on several surfaces: first ZnEt₂ binds at X–H and loses Et as C₂H₆; and in this step the grafted group loses Et as C₂H₆ to another X–H", "what_changes": "the surface", "about": "These values are gathered from the members' own records, and the series may have further members that aren't given here. A pair of members is compared in the methods that have both. The methods disagree on it if two put it in opposite orders, each by more than any stated margin, and it's otherwise too close to tell if one is within that margin. Signs are counted likewise. A percentage is null where the mean size is within the margin. Agreement between methods doesn't show that they're right.", "quantities": [{"quantity": "the barrier from the lowest earlier minimum on the surface to the saddle, in eV", "methods_and_checks": ["Plane-wave PAW DFT on slabs in the DFT code, with no zero-point terms. A learned potential proposed the structures, r²SCAN+rVV10 converged them, and any other method is a single point on those. This sort of step missed our check against measurements. Against 4 measured apparent activation energies, of silanes with silica's OH and of water with Al–CH₃, with zero-point terms added, r²SCAN+rVV10 was off by 0.27 eV on average (31% of their mean size), and too low in 2. On the same structures the error was 0.26 eV (30%) in HSE06-D3(BJ), 0.28 eV (33%) in rev-vdW-DF2, 0.48 eV (56%) in RPBE. Of 5 differences over 0.3 eV between those cases, r²SCAN+rVV10 had the right sign in 3, and was off by 0.45 eV (55%) on average. One reference was measured in supercritical CO₂, and one is our slope through two measured rates. No barrier of a metal precursor, or on a nitride, was checked. As a rough test of energies, one molecule's ligand exchanges in r²SCAN+rVV10 released this share of a whole cycle's measured heat, which includes the film's condensation: 72% for Al₂O₃. RPBE has no dispersion term, so can put a state that dispersion binds, as it does a large adsorbed molecule, far too high. The methods' agreement is therefore also counted without it."], "members": [{"member": "amorphous InGaZnO₄ with 6.9 OH per nm²", "note": "Its own record lists a doubt. Its step draws two distant sites together, and its energies may be far lower at a closer pair. It lies at whichever site of one amorphous patch its own search chose, so a difference from another member can be that of their sites.", "r²SCAN+rVV10": 1.72, "HSE06-D3(BJ)": 1.78, "rev-vdW-DF2": 1.67, "RPBE": 1.74, "ωB97M-V": 1.92}, {"member": "hydroxylated bixbyite In₂O₃(111), with 3.4 bridging OH per nm²", "note": "Its own record lists a doubt. Its step draws two distant sites together, and its energies may be far lower at a closer pair.", "r²SCAN+rVV10": 1.54, "HSE06-D3(BJ)": 1.66, "rev-vdW-DF2": 1.52, "RPBE": 1.73, "ωB97M-V": 1.76}, {"member": "hydroxylated monoclinic HfO₂(-111), with 2.3 terminal OH and 2.3 bridging OH per nm²", "r²SCAN+rVV10": 1.72, "HSE06-D3(BJ)": 1.81, "rev-vdW-DF2": 1.73, "RPBE": 1.84, "ωB97M-V": 1.95}, {"member": "hydroxylated rutile SnO₂(110), with 4.7 terminal OH and 4.7 bridging OH per nm²", "r²SCAN+rVV10": 0.75, "HSE06-D3(BJ)": 0.83, "rev-vdW-DF2": 0.89, "RPBE": 1.13}, {"member": "hydroxylated wurtzite ZnO(0001), with 5.6 bridging OH per nm²", "note": "Its own record lists a doubt. Its step draws two distant sites together, and its energies may be far lower at a closer pair.", "r²SCAN+rVV10": 1.43, "HSE06-D3(BJ)": 1.55, "rev-vdW-DF2": 1.37, "RPBE": 1.38, "ωB97M-V": 1.68}, {"member": "hydroxylated α-Al₂O₃(0001), with 15.3 bridging OH per nm²", "r²SCAN+rVV10": 1.36, "HSE06-D3(BJ)": 1.38, "rev-vdW-DF2": 1.49, "RPBE": 1.7, "ωB97M-V": 1.5}, {"member": "hydroxylated β-Ga₂O₃(010), with 5.8 terminal OH and 5.8 bridging OH per nm²", "note": "Its own record lists a doubt.", "r²SCAN+rVV10": 1.25, "HSE06-D3(BJ)": 1.32, "rev-vdW-DF2": 1.29, "RPBE": 1.51, "ωB97M-V": 1.43}], "agreement": {"margin": 0.03, "all methods but RPBE": {"on_each_member's_sign": {"agree": 7, "disagree": 0}, "on_each_pair's_order": {"agree": 18, "disagree": 1, "too_close_to_tell": 2}}, "all methods": {"on_each_member's_sign": {"agree": 7, "disagree": 0}, "on_each_pair's_order": {"agree": 16, "disagree": 2, "too_close_to_tell": 3}}, "HSE06-D3(BJ) against r²SCAN+rVV10": {"on_each_member's_sign": {"agree": 7, "disagree": 0}, "on_each_pair's_order": {"agree": 20, "disagree": 0, "too_close_to_tell": 1}, "mean_difference": 0.08, "mean_absolute_difference_as_percent_of_the_mean_size": 5.7, "mean_absolute_difference_in_changes_between_members_as_percent_of_their_mean_size": 10.9}, "rev-vdW-DF2 against r²SCAN+rVV10": {"on_each_member's_sign": {"agree": 7, "disagree": 0}, "on_each_pair's_order": {"agree": 18, "disagree": 1, "too_close_to_tell": 2}, "mean_difference": 0.0271, "mean_absolute_difference_as_percent_of_the_mean_size": 4.6, "mean_absolute_difference_in_changes_between_members_as_percent_of_their_mean_size": 25.3}, "ωB97M-V against r²SCAN+rVV10": {"on_each_member's_sign": {"agree": 6, "disagree": 0}, "on_each_pair's_order": {"agree": 14, "disagree": 0, "too_close_to_tell": 1}, "mean_difference": 0.203, "mean_absolute_difference_as_percent_of_the_mean_size": 13.5, "mean_absolute_difference_in_changes_between_members_as_percent_of_their_mean_size": 20.3}, "RPBE against r²SCAN+rVV10": {"on_each_member's_sign": {"agree": 7, "disagree": 0}, "on_each_pair's_order": {"agree": 16, "disagree": 2, "too_close_to_tell": 3}, "mean_difference": 0.18, "mean_absolute_difference_as_percent_of_the_mean_size": 13.9, "mean_absolute_difference_in_changes_between_members_as_percent_of_their_mean_size": 51.4}}}, {"quantity": "the largest rise on the whole way from the reactants to the products, any desorption included, in eV", "methods_and_checks": ["Plane-wave PAW DFT on slabs in the DFT code, with no zero-point terms. A learned potential proposed the structures, r²SCAN+rVV10 converged them, and any other method is a single point on those. This sort of step missed our check against measurements. Against 4 measured apparent activation energies, of silanes with silica's OH and of water with Al–CH₃, with zero-point terms added, r²SCAN+rVV10 was off by 0.27 eV on average (31% of their mean size), and too low in 2. On the same structures the error was 0.26 eV (30%) in HSE06-D3(BJ), 0.28 eV (33%) in rev-vdW-DF2, 0.48 eV (56%) in RPBE. Of 5 differences over 0.3 eV between those cases, r²SCAN+rVV10 had the right sign in 3, and was off by 0.45 eV (55%) on average. One reference was measured in supercritical CO₂, and one is our slope through two measured rates. No barrier of a metal precursor, or on a nitride, was checked. As a rough test of energies, one molecule's ligand exchanges in r²SCAN+rVV10 released this share of a whole cycle's measured heat, which includes the film's condensation: 72% for Al₂O₃. RPBE has no dispersion term, so can put a state that dispersion binds, as it does a large adsorbed molecule, far too high. The methods' agreement is therefore also counted without it."], "members": [{"member": "amorphous InGaZnO₄ with 6.9 OH per nm²", "note": "Its own record lists a doubt. Its step draws two distant sites together, and its energies may be far lower at a closer pair. It lies at whichever site of one amorphous patch its own search chose, so a difference from another member can be that of their sites.", "r²SCAN+rVV10": 1.72, "HSE06-D3(BJ)": 1.78, "rev-vdW-DF2": 1.67, "RPBE": 1.74, "ωB97M-V": 1.92}, {"member": "hydroxylated bixbyite In₂O₃(111), with 3.4 bridging OH per nm²", "note": "Its own record lists a doubt. Its step draws two distant sites together, and its energies may be far lower at a closer pair.", "r²SCAN+rVV10": 1.54, "HSE06-D3(BJ)": 1.66, "rev-vdW-DF2": 1.52, "RPBE": 1.73, "ωB97M-V": 1.76}, {"member": "hydroxylated monoclinic HfO₂(-111), with 2.3 terminal OH and 2.3 bridging OH per nm²", "r²SCAN+rVV10": 1.72, "HSE06-D3(BJ)": 1.81, "rev-vdW-DF2": 1.73, "RPBE": 1.84, "ωB97M-V": 1.95}, {"member": "hydroxylated rutile SnO₂(110), with 4.7 terminal OH and 4.7 bridging OH per nm²", "r²SCAN+rVV10": 0.75, "HSE06-D3(BJ)": 0.83, "rev-vdW-DF2": 0.89, "RPBE": 1.13}, {"member": "hydroxylated wurtzite ZnO(0001), with 5.6 bridging OH per nm²", "note": "Its own record lists a doubt. Its step draws two distant sites together, and its energies may be far lower at a closer pair.", "r²SCAN+rVV10": 1.43, "HSE06-D3(BJ)": 1.55, "rev-vdW-DF2": 1.37, "RPBE": 1.38, "ωB97M-V": 1.68}, {"member": "hydroxylated α-Al₂O₃(0001), with 15.3 bridging OH per nm²", "r²SCAN+rVV10": 1.36, "HSE06-D3(BJ)": 1.38, "rev-vdW-DF2": 1.49, "RPBE": 1.7, "ωB97M-V": 1.5}, {"member": "hydroxylated β-Ga₂O₃(010), with 5.8 terminal OH and 5.8 bridging OH per nm²", "note": "Its own record lists a doubt.", "r²SCAN+rVV10": 1.25, "HSE06-D3(BJ)": 1.32, "rev-vdW-DF2": 1.29, "RPBE": 1.51, "ωB97M-V": 1.43}], "agreement": {"margin": 0.03, "all methods but RPBE": {"on_each_member's_sign": {"agree": 7, "disagree": 0}, "on_each_pair's_order": {"agree": 18, "disagree": 1, "too_close_to_tell": 2}}, "all methods": {"on_each_member's_sign": {"agree": 7, "disagree": 0}, "on_each_pair's_order": {"agree": 16, "disagree": 2, "too_close_to_tell": 3}}, "HSE06-D3(BJ) against r²SCAN+rVV10": {"on_each_member's_sign": {"agree": 7, "disagree": 0}, "on_each_pair's_order": {"agree": 20, "disagree": 0, "too_close_to_tell": 1}, "mean_difference": 0.08, "mean_absolute_difference_as_percent_of_the_mean_size": 5.7, "mean_absolute_difference_in_changes_between_members_as_percent_of_their_mean_size": 10.9}, "rev-vdW-DF2 against r²SCAN+rVV10": {"on_each_member's_sign": {"agree": 7, "disagree": 0}, "on_each_pair's_order": {"agree": 18, "disagree": 1, "too_close_to_tell": 2}, "mean_difference": 0.0271, "mean_absolute_difference_as_percent_of_the_mean_size": 4.6, "mean_absolute_difference_in_changes_between_members_as_percent_of_their_mean_size": 25.3}, "ωB97M-V against r²SCAN+rVV10": {"on_each_member's_sign": {"agree": 6, "disagree": 0}, "on_each_pair's_order": {"agree": 14, "disagree": 0, "too_close_to_tell": 1}, "mean_difference": 0.203, "mean_absolute_difference_as_percent_of_the_mean_size": 13.5, "mean_absolute_difference_in_changes_between_members_as_percent_of_their_mean_size": 20.3}, "RPBE against r²SCAN+rVV10": {"on_each_member's_sign": {"agree": 7, "disagree": 0}, "on_each_pair's_order": {"agree": 16, "disagree": 2, "too_close_to_tell": 3}, "mean_difference": 0.18, "mean_absolute_difference_as_percent_of_the_mean_size": 13.9, "mean_absolute_difference_in_changes_between_members_as_percent_of_their_mean_size": 51.4}}}, {"quantity": "the reaction energy, in eV", "methods_and_checks": ["Plane-wave PAW DFT on slabs in the DFT code, with no zero-point terms. A learned potential proposed the structures, r²SCAN+rVV10 converged them, and any other method is a single point on those. This sort of step missed our check against measurements. Against 4 measured apparent activation energies, of silanes with silica's OH and of water with Al–CH₃, with zero-point terms added, r²SCAN+rVV10 was off by 0.27 eV on average (31% of their mean size), and too low in 2. On the same structures the error was 0.26 eV (30%) in HSE06-D3(BJ), 0.28 eV (33%) in rev-vdW-DF2, 0.48 eV (56%) in RPBE. Of 5 differences over 0.3 eV between those cases, r²SCAN+rVV10 had the right sign in 3, and was off by 0.45 eV (55%) on average. One reference was measured in supercritical CO₂, and one is our slope through two measured rates. No barrier of a metal precursor, or on a nitride, was checked. As a rough test of energies, one molecule's ligand exchanges in r²SCAN+rVV10 released this share of a whole cycle's measured heat, which includes the film's condensation: 72% for Al₂O₃. RPBE has no dispersion term, so can put a state that dispersion binds, as it does a large adsorbed molecule, far too high. The methods' agreement is therefore also counted without it."], "members": [{"member": "amorphous InGaZnO₄ with 6.9 OH per nm²", "note": "Its own record lists a doubt. Its step draws two distant sites together, and its energies may be far lower at a closer pair. It lies at whichever site of one amorphous patch its own search chose, so a difference from another member can be that of their sites.", "r²SCAN+rVV10": 0.67, "HSE06-D3(BJ)": 0.64, "rev-vdW-DF2": 0.62, "RPBE": 0.34, "ωB97M-V": 0.74}, {"member": "hydroxylated bixbyite In₂O₃(111), with 3.4 bridging OH per nm²", "note": "Its own record lists a doubt. Its step draws two distant sites together, and its energies may be far lower at a closer pair.", "r²SCAN+rVV10": 1.24, "HSE06-D3(BJ)": 1.27, "rev-vdW-DF2": 1.04, "RPBE": 0.48, "ωB97M-V": 1.34}, {"member": "hydroxylated monoclinic HfO₂(-111), with 2.3 terminal OH and 2.3 bridging OH per nm²", "r²SCAN+rVV10": 1.15, "HSE06-D3(BJ)": 1.25, "rev-vdW-DF2": 1.0, "RPBE": 0.51, "ωB97M-V": 1.29}, {"member": "hydroxylated rutile SnO₂(110), with 4.7 terminal OH and 4.7 bridging OH per nm²", "r²SCAN+rVV10": 0.48, "HSE06-D3(BJ)": 0.52, "rev-vdW-DF2": 0.57, "RPBE": 0.21}, {"member": "hydroxylated wurtzite ZnO(0001), with 5.6 bridging OH per nm²", "note": "Its own record lists a doubt. Its step draws two distant sites together, and its energies may be far lower at a closer pair.", "r²SCAN+rVV10": 0.98, "HSE06-D3(BJ)": 1.08, "rev-vdW-DF2": 0.84, "RPBE": 0.39, "ωB97M-V": 1.06}, {"member": "hydroxylated α-Al₂O₃(0001), with 15.3 bridging OH per nm²", "r²SCAN+rVV10": 0.38, "HSE06-D3(BJ)": 0.39, "rev-vdW-DF2": 0.47, "RPBE": 0.23, "ωB97M-V": 0.4}, {"member": "hydroxylated β-Ga₂O₃(010), with 5.8 terminal OH and 5.8 bridging OH per nm²", "note": "Its own record lists a doubt.", "r²SCAN+rVV10": -0.04, "HSE06-D3(BJ)": -0.01, "rev-vdW-DF2": -0.03, "RPBE": -0.5, "ωB97M-V": 0.02}], "agreement": {"margin": 0.03, "all methods but RPBE": {"on_each_member's_sign": {"agree": 6, "disagree": 0, "too_close_to_tell": 1}, "on_each_pair's_order": {"agree": 20, "disagree": 0, "too_close_to_tell": 1}}, "all methods": {"on_each_member's_sign": {"agree": 6, "disagree": 0, "too_close_to_tell": 1}, "on_each_pair's_order": {"agree": 19, "disagree": 0, "too_close_to_tell": 2}}, "HSE06-D3(BJ) against r²SCAN+rVV10": {"on_each_member's_sign": {"agree": 6, "disagree": 0, "too_close_to_tell": 1}, "on_each_pair's_order": {"agree": 20, "disagree": 0, "too_close_to_tell": 1}, "mean_difference": 0.04, "mean_absolute_difference_as_percent_of_the_mean_size": 6.9, "mean_absolute_difference_in_changes_between_members_as_percent_of_their_mean_size": 9.9}, "rev-vdW-DF2 against r²SCAN+rVV10": {"on_each_member's_sign": {"agree": 6, "disagree": 0, "too_close_to_tell": 1}, "on_each_pair's_order": {"agree": 21, "disagree": 0}, "mean_difference": -0.05, "mean_absolute_difference_as_percent_of_the_mean_size": 14.8, "mean_absolute_difference_in_changes_between_members_as_percent_of_their_mean_size": 25.5}, "ωB97M-V against r²SCAN+rVV10": {"on_each_member's_sign": {"agree": 5, "disagree": 0, "too_close_to_tell": 1}, "on_each_pair's_order": {"agree": 15, "disagree": 0}, "mean_difference": 0.0783, "mean_absolute_difference_as_percent_of_the_mean_size": 10.5, "mean_absolute_difference_in_changes_between_members_as_percent_of_their_mean_size": 8.1}, "RPBE against r²SCAN+rVV10": {"on_each_member's_sign": {"agree": 7, "disagree": 0}, "on_each_pair's_order": {"agree": 19, "disagree": 0, "too_close_to_tell": 2}, "mean_difference": -0.457, "mean_absolute_difference_as_percent_of_the_mean_size": 64.8, "mean_absolute_difference_in_changes_between_members_as_percent_of_their_mean_size": 48.1}}}]}